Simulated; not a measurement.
{"formula": "Ca3MgNb2O9", "space_group": "P2_1/c", "property": "electric field gradients and quadrupole couplings", "method": {"name": "r²SCAN", "program": "dft", "known_error": "In our tests on 74 crystals, 83 quadrupole couplings of various elements lay typically 10% from the measured ones, and within 25% four times in five, though small ones can be far off."}, "notes": ["The gradients are for atoms at rest. Vzz is the tensor's principal value of largest size. A coupling is the size of eQVzz/h, for the isotope's tabulated quadrupole moment Q (Stone, IAEA, INDC(NDS)-0833, 2021). A site's number counts its element's sites in the structure's order.", "The remaining notes are on the crystal's structure and ground state.", "In a wide-gap oxide of Ti, V, Nb, Ta, Mo or W, the gap in r²SCAN is typically 0 to 15% below the measured edge of absorption, by our tests."], "caution": "Some of these results are doubtful; see the notes after them.", "structure": {"cell": {"a": 9.597, "b": 5.446, "c": 16.579, "beta": 124.36}, "sites": [["Ca", "4e", 0.0501, 0.0143, 0.3994], ["Ca", "4e", 0.2845, 0.5068, 0.7699], ["Ca", "4e", 0.3809, 0.0163, 0.069], ["Mg", "2a", 0, 0, 0], ["Mg", "2d", 0.5, 0, 0.5], ["Nb", "4e", 0.1759, 0.504, 0.3401], ["Nb", "4e", 0.3265, 0.5096, 0.1592], ["O", "4e", 0.0451, 0.7035, 0.7496], ["O", "4e", 0.1063, 0.5948, 0.4242], ["O", "4e", 0.1586, 0.1932, 0.5537], ["O", "4e", 0.1869, 0.7037, 0.6185], ["O", "4e", 0.2298, 0.0884, 0.7393], ["O", "4e", 0.2808, 0.2073, 0.4126], ["O", "4e", 0.3778, 0.6962, 0.4104], ["O", "4e", 0.4344, 0.5973, 0.0952], ["O", "4e", 0.4849, 0.2082, 0.2197]], "relaxed_in": "r²SCAN", "starting_structure": "a guess, made by putting other elements into another crystal's structure, and relaxing or resizing it with learned potentials"}, "values": {"sites": {"Ca1": {"Vzz_1e21_V_per_m2": -2.22, "asymmetry": 0.13, "isotope": "43Ca", "quadrupole_coupling_size_MHz": 2.19, "highest_NQR_line_MHz": 0.468}, "Ca2": {"Vzz_1e21_V_per_m2": -2.0, "asymmetry": 0.31, "isotope": "43Ca", "quadrupole_coupling_size_MHz": 1.97, "highest_NQR_line_MHz": 0.418}, "Ca3": {"Vzz_1e21_V_per_m2": -2.26, "asymmetry": 0.4, "isotope": "43Ca", "quadrupole_coupling_size_MHz": 2.23, "highest_NQR_line_MHz": 0.47}, "Mg1": {"Vzz_1e21_V_per_m2": 0.145, "asymmetry": 0.46, "isotope": "25Mg", "quadrupole_coupling_size_MHz": 0.696, "highest_NQR_line_MHz": 0.201}, "Mg2": {"Vzz_1e21_V_per_m2": -0.31, "asymmetry": 0.17, "isotope": "25Mg", "quadrupole_coupling_size_MHz": 1.5, "highest_NQR_line_MHz": 0.448}, "Nb1": {"Vzz_1e21_V_per_m2": 1.95, "asymmetry": 0.79, "Vzz_axis": "at 16° to its shortest bond (to O)", "isotope": "93Nb", "quadrupole_coupling_size_MHz": 15.1, "highest_NQR_line_MHz": 2.38}, "Nb2": {"Vzz_1e21_V_per_m2": 2.65, "asymmetry": 0.69, "Vzz_axis": "at 65° to its shortest bond (to O)", "isotope": "93Nb", "quadrupole_coupling_size_MHz": 20.5, "highest_NQR_line_MHz": 3.28}, "O1": {"Vzz_1e21_V_per_m2": 1.49, "asymmetry": 0.87, "isotope": "17O", "quadrupole_coupling_size_MHz": 0.923, "highest_NQR_line_MHz": 0.249}, "O2": {"Vzz_1e21_V_per_m2": -0.62, "asymmetry": 0.82, "isotope": "17O", "quadrupole_coupling_size_MHz": 0.384, "highest_NQR_line_MHz": 0.105}, "O3": {"Vzz_1e21_V_per_m2": 1.12, "asymmetry": 0.41, "isotope": "17O", "quadrupole_coupling_size_MHz": 0.693, "highest_NQR_line_MHz": 0.201}, "O4": {"Vzz_1e21_V_per_m2": -1.52, "asymmetry": 0.68, "isotope": "17O", "quadrupole_coupling_size_MHz": 0.942, "highest_NQR_line_MHz": 0.263}, "O5": {"Vzz_1e21_V_per_m2": 1.58, "asymmetry": 0.41, "isotope": "17O", "quadrupole_coupling_size_MHz": 0.977, "highest_NQR_line_MHz": 0.284}, "O6": {"Vzz_1e21_V_per_m2": 1.37, "asymmetry": 0.92, "isotope": "17O", "quadrupole_coupling_size_MHz": 0.849, "highest_NQR_line_MHz": 0.228}, "O7": {"Vzz_1e21_V_per_m2": 1.25, "asymmetry": 0.84, "isotope": "17O", "quadrupole_coupling_size_MHz": 0.773, "highest_NQR_line_MHz": 0.21}, "O8": {"Vzz_1e21_V_per_m2": -0.92, "asymmetry": 0.61, "isotope": "17O", "quadrupole_coupling_size_MHz": 0.569, "highest_NQR_line_MHz": 0.161}, "O9": {"Vzz_1e21_V_per_m2": -1.51, "asymmetry": 0.84, "isotope": "17O", "quadrupole_coupling_size_MHz": 0.936, "highest_NQR_line_MHz": 0.254}}}, "ground_state": {"method": "r²SCAN", "program": "dft", "energy_above_hull_meV_per_atom": 0, "magnetic_order": "none"}, "notes_on_the_results": {"notes": ["By Löwdin's projections, Nb1's d orbitals hold 3.09 electrons, and dxy + dx²−y² − (dxz + dyz)/2 − dz² is 0.00, with z along the axis of Vzz; Nb2's d orbitals hold 3.09 electrons, and dxy + dx²−y² − (dxz + dyz)/2 − dz² is +0.03, with z along the axis of Vzz. These counts move charge from anions to cations, so they compare only between sites with like neighbours, and to about 0.03 electron. A positive imbalance makes Vzz more positive, but uneven p orbitals, which aren't counted, often outweigh it.", "Where the asymmetry is near 1, Vzz's sign and axis say little."]}, "run_times": {"this_property": ["r²SCAN single point with electric field gradients (60 atoms, 60 k-points): 24 s on 16 vCPUs (AMD EPYC).", "r²SCAN single point (60 atoms, 60 k-points): 60 s on 16 vCPUs (Intel Xeon).", "Together these used 22 vCPU-minutes."]}}